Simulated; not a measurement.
{"formula": "LaAg3S3", "space_group": "R-3", "property": "spin–orbit splittings at the band edges", "method": {"name": "r²SCAN with spin–orbit coupling", "program": "dft", "known_error": "In our tests on 11 semiconductors with no atom heavier than tellurium, r²SCAN's split-off energies were typically 5% under the measured ones (in Carrier and Wei, arXiv:cond-mat/0403409), while its gaps are usually too narrow, and its spin splittings have had only one test against measurement (Sakano et al., arXiv:1205.3005)."}, "notes": ["The bands, and so the gap, were made self-consistent with spin–orbit coupling, with no atom moved.", "The crystal has an inversion, which with time reversal keeps every level twofold, so no band's spins are split.", "The remaining notes are on the crystal's structure and ground state.", "r²SCAN puts Cu's and Ag's filled d levels too high, so such a compound's gap is typically 0.6 to 1.1 eV too narrow, and can close."], "structure": {"cell": {"a": 7.349, "c": 20.6}, "sites": [["Ag", "18f", 0.0022, 0.3215, 0.1234], ["La", "6c", 0, 0, 0.3337], ["S", "18f", 0.0016, 0.348, 0.9212]], "relaxed_in": "r²SCAN", "starting_structure": "a calculated one from the Alexandria database"}, "values": {"r²SCAN_gap_without_the_coupling_eV": 1.66, "r²SCAN_gap_with_the_coupling_eV": 1.65, "valence_top_at": "Γ", "conduction_bottom_at": "Γ", "valence_spin_splitting_meV": 0, "valence_spin_splitting_coefficient_α_eV_Å": 0, "conduction_spin_splitting_meV": 0, "conduction_spin_splitting_coefficient_α_eV_Å": 0}, "ground_state": {"method": "r²SCAN", "program": "dft", "energy_above_hull_meV_per_atom": 37, "magnetic_order": "none"}, "notes_on_the_results": {"notes": ["Without the coupling, neither edge is a threefold level that lies clear of the other bands, so no split-off energy is given."]}, "run_times": {"this_property": ["r²SCAN+SOC single point with band energies (14 atoms, 3×3×3 k-mesh, with a search for the band edges over many further k-points): 13 s on 16 vCPUs (AMD EPYC)."]}}